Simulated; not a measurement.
{"property": "formation energy and charge levels of a defect in a 2D semiconductor or insulator", "host": "monolayer PtSe₂ (1T)", "formula": "PtSe2", "defect": "Cr on a site of Se", "symbol": "Cr_Se", "series": ["Atoms on a site of Se, in monolayer PtSe₂, with what is put in changing", "Monolayers with Cr on the site of an anion, with the host changing"], "method": "Plane-wave PAW DFT in our DFT code, on a free-standing monolayer that repeats only in its plane, with no symmetry and no vibrations. r²SCAN+rVV10 made 95 rough relaxations in a cell of 36 sites at one k-point, from different sites, remade bonds, random moves and net spins, and from the lowest neutral shapes among 120 relaxations in a learned potential. The search had no starts from the learned potential PET-MAD. In 3,051 other cases its starts gave a neutral form over 0.1 eV (4% of a typical gap) below the other first starts' in 1.0%, and such a form of another defect in 2.4%. That test covered only neutral states. r²SCAN+rVV10 relaxed the lowest few at each charge in the main cell of 75 sites at Γ, and HSE06, which has no dispersion here, relaxed the lowest few of those, and each charge's shape at the next. r²SCAN+rVV10 also tried HSE06's lowest. rev-vdW-DF2 relaxed only r²SCAN+rVV10's lowest, or failing that HSE06's. Each of these three functionals has its own lattice, which is held. Forces were brought under 0.025 eV/Å. The charges from −2 to +2 were tried. The screened hybrid is a single point on HSE06's structure. It is r²SCAN with a share of exact exchange that follows the sheet's calculated screening, from 6% at short range to 100% at long range. Spin–orbit coupling is only in the values that name it, which are single points with any moment along the normal. Each listed charge's lowest state in the main cell was tested by our DFT code's search for lower electronic states. A charged cell is corrected to a lone defect by our own form of the dielectric-slab correction (after Komsa and others, Phys. Rev. X 4, 031044), with r²SCAN+rVV10's static polarisabilities and the far atoms' potentials.", "lab_check_and_known_error": "This kind missed its lab check for levels, sites and ionisation energies, and passed it for the type of doping. The levels were measured by tunnelling in Mo and W dichalcogenides on substrates, while these sheets are free, and are themselves uncertain by 0.1 to 0.35 eV. With spin–orbit shifts added, HSE06's one-electron levels missed 21 measured depths by 0.30 eV on average (14% of the gap, against a mark of 10%), mostly by being shallower, and ordered 87% of clearly different pairs rightly. Its charge transition levels missed 12 by 0.29 eV (15%), the screened hybrid's by 0.27 (14%), and both ordered only 55% rightly. HSE06 had the measured type of doping in 24 of 26 cases, and the site, shape or spin in 10 of 14, some of them measured on thicker crystals, and two hosts' ionisation energies missed by 3% on average. Before doubtful measurements were set aside those were 25 of 29, 10 of 15 and, for three hosts, 6%. No formation energy was checked against a measurement. In r²SCAN+rVV10, and mostly in Mo and W dichalcogenides, a cell about twice as large moved formation energies and levels by 0.02 eV on average (under 1% of the mean energy or gap), though a shallow carrier's can move by 0.2. In that functional VASP repeated 49 formation energies to 0.02 eV on average (0.7% of their mean size), and 99 levels to under 0.01 eV (0.3% of the gap). In 59 cases from across this kind, a search with three times the starts found an HSE06 state that was over 0.1 eV lower (4% of a typical gap) at 10 of 195 charges, by up to 0.85 eV, though at none in a Mo or W dichalcogenide.", "definitions": "A defect counts as named while its guests stay near their sites and no other atom leaves its own by most of a bond. Other defects of the same atoms, such as swaps, weren't searched in full. Charge transition levels are thermodynamic, between the lowest shapes and spins found at each charge, and include the weakly screened energy of charging a sheet in vacuum. Of the band gaps, only the screened hybrid's and G₀W₀'s have that energy too, so a level just beyond another method's edge (a negative depth) can be inside a free sheet's gap. The screened hybrid's depths can be a few tenths of an eV too large, as its gap is mostly wider than G₀W₀'s and lacks spin–orbit coupling. A substrate or a dielectric would narrow the gap, and make donors and acceptors shallower. A carrier spreads over the cell if its mean weight on the outer half of the atoms is over 60% of that on all. A charge that is only such a carrier isn't counted, and a method that doesn't hold a charge has no value for its levels. A defect that is positive at mid-gap acts as a donor, and one that is negative as an acceptor, while a neutral one may still be a deep trap. There two charges are given where a level lies within 0.1 eV, and a neutral defect's spread carrier counts as given up. The screening length is 2π times the in-plane polarisability. One-electron levels are Kohn–Sham eigenvalues above that method's valence band, aligned by the far atoms with no charge correction. They're among the ten bands on either side of the last filled one, less those that spread over the cell. Without spin or spin–orbit coupling each holds two electrons. HSE06's solid reservoirs have r²SCAN+rVV10's cells, which are scaled to its own minimum unless they hold layers, chains or molecules. In a limit that is rich in one of the host's elements, the monolayer sets the other's, and no further compound is considered. A method in which the monolayer is unstable against its elements has no such limits. Heights count from the bent sheet, and nearest atoms are in Å from the defect's middle, with z along the normal. Moments are Hirshfeld's. A small v is a vacancy.", "notes": ["HSE06 suits metals poorly, so its formation energies that rest on metallic Pt are less sure, though the levels don't rest on that. In HSE06, r²SCAN+rVV10 and rev-vdW-DF2 that metal has a cohesion of about 4.9, 6.1 and 5.9 eV an atom.", "The functionals differ over magnetic metals, and HSE06 suits them least, so formation energies from metallic Cr are less sure, though the levels don't rest on that. In HSE06, r²SCAN+rVV10 and rev-vdW-DF2 that metal has 3.2, 2.4 and 0.7 μB, and a cohesion of 2.8, 3.7 and 4.3 eV an atom.", "Cr_Se(-1) has opposed moments in HSE06, which favours them, so it may be a broken-symmetry stand-in for the true spin state. Its largest moment is 3.9 μB there, and 3.6 in r²SCAN+rVV10.", "In HSE06 the level to the charge +2 lies well inside the valence band, and isn't listed.", "At the charge -2, HSE06 didn't hold a further electron at the defect."], "host_values": {"lattice_constants_Å": {"HSE06": [3.692], "r²SCAN+rVV10": [3.684], "rev-vdW-DF2": [3.719]}, "bonds_in_HSE06_Å": {"Pt–Se": [2.5]}, "band_gap_eV": {"HSE06": 1.98, "screened hybrid": 2.47, "r²SCAN+rVV10": 1.57, "rev-vdW-DF2": 1.3, "r²SCAN+rVV10 with spin–orbit coupling": 1.4, "G₀W₀ from r²SCAN, on HSE06's structure": 2.35}, "valence_band_from_the_vacuum_eV": {"HSE06": -6.13, "screened hybrid": -6.44, "r²SCAN+rVV10": -5.95, "rev-vdW-DF2": -5.86, "r²SCAN+rVV10 with spin–orbit coupling": -5.75}, "static_screening_length_in_r²SCAN+rVV10_Å": 45.9, "formation_energy_eV_per_formula_unit": {"HSE06": -1.55, "r²SCAN+rVV10": -1.06, "rev-vdW-DF2": -0.88}}, "formation_energy_when_neutral_eV": {"caution": "Some of these results are doubtful; see the notes after them.", "from bcc Cr and solid Se (P3_121)": {"HSE06": 1.9, "r²SCAN+rVV10": 2.23, "rev-vdW-DF2": 2.6}, "on the two limits": "They are lower bounds, since a guest's own compounds with the host's elements may form first, which can raise them by several eV.", "Pt-rich, with Cr from bcc Cr": {"HSE06": 1.12, "r²SCAN+rVV10": 1.7, "rev-vdW-DF2": 2.16}, "Se-rich, with Cr from bcc Cr": {"HSE06": 1.9, "r²SCAN+rVV10": 2.23, "rev-vdW-DF2": 2.6}, "notes_on_the_results": {"caution": ["The defect overlaps its images, so this value depends on the cell's size. In r²SCAN+rVV10 it moves by +0.20 eV from Γ to the zone's boundary."]}}, "charge_with_the_Fermi_level_at_mid_gap": {"HSE06": "0 or -1", "screened hybrid": "0 or -1", "r²SCAN+rVV10": "0 or -1", "rev-vdW-DF2": "0 or -1"}, "charges_stable_within_the_gap": {"HSE06": [1, 0, -1], "screened hybrid": [1, 0, -1]}, "charge_transition_levels": [{"transition": "(+1/0)", "from_the_vacuum_eV": {"HSE06": -5.76, "screened hybrid": -5.86, "r²SCAN+rVV10": -5.82, "rev-vdW-DF2": -5.85, "r²SCAN+rVV10 with spin–orbit coupling": -5.84}, "above_the_valence_band_eV": {"HSE06": 0.37, "screened hybrid": 0.58, "r²SCAN+rVV10": 0.13, "rev-vdW-DF2": 0.01, "r²SCAN+rVV10 with spin–orbit coupling": -0.09}, "below_the_conduction_band_eV": {"HSE06": 1.61, "screened hybrid": 1.89, "r²SCAN+rVV10": 1.45, "rev-vdW-DF2": 1.29, "r²SCAN+rVV10 with spin–orbit coupling": 1.48}}, {"transition": "(0/-1)", "from_the_vacuum_eV": {"HSE06": -5.12, "screened hybrid": -5.17, "r²SCAN+rVV10": -5.12, "rev-vdW-DF2": -5.11, "r²SCAN+rVV10 with spin–orbit coupling": -5.05}, "above_the_valence_band_eV": {"HSE06": 1.01, "screened hybrid": 1.27, "r²SCAN+rVV10": 0.83, "rev-vdW-DF2": 0.75, "r²SCAN+rVV10 with spin–orbit coupling": 0.7}, "below_the_conduction_band_eV": {"HSE06": 0.97, "screened hybrid": 1.2, "r²SCAN+rVV10": 0.74, "rev-vdW-DF2": 0.55, "r²SCAN+rVV10 with spin–orbit coupling": 0.7}}], "agreement_of_the_methods": "HSE06, r²SCAN+rVV10 and rev-vdW-DF2 agree on the sign of the formation energy from the elements, and span 0.70 eV, or 27% of the largest. HSE06, screened hybrid, r²SCAN+rVV10 and rev-vdW-DF2 agree on its charge at mid-gap, though a level lies close to there. From the vacuum, the 4 functionals' (+1/0) levels span 0.10 eV, or 5% of HSE06's gap. From the vacuum, the 4 functionals' (0/-1) levels span 0.06 eV, or 3% of HSE06's gap.", "states": [{"charge": 1, "method": "HSE06", "net_spin_μB": 5, "structure": "One Cr lies 0.29 Å outwards from a site of Se, with 3 Pt at 2.66 Å.", "largest_moments_μB": ["Cr 4.33", "Se 0.10", "Se 0.10", "Se 0.10"], "Bader_charges_e": ["Cr +0.87"], "one_electron_levels_in_the_gap_eV": {"HSE06": ["1.64 (×2): up, empty, 45% on Se, 34% on Pt, 22% on Cr", "0.12: down, filled, 74% on Se, 20% on Pt, 6% on Cr", "1.03 (×2): down, empty, 59% on Se, 33% on Pt, 8% on Cr"], "r²SCAN+rVV10 with spin–orbit coupling": ["0.29: empty", "0.45: empty", "1.08: empty", "1.20: empty", "1.36: empty"]}, "charge_correction_eV": 0.78, "nearest_atoms": ["Cr 0.00 0.00 1.55", "Pt -1.83 1.06 -0.06", "Pt 1.83 1.06 -0.06", "Pt 0.00 -2.11 -0.06", "Se 1.83 -1.06 -1.35", "Se 0.00 2.12 -1.35", "Se -1.84 -1.06 -1.35", "Se -3.64 -0.01 1.29", "Se -1.81 3.16 1.28", "Se 1.83 -3.15 1.29", "Se 3.64 -0.01 1.28", "Se 1.81 3.16 1.28", "Se -1.83 -3.15 1.29"]}, {"charge": 0, "method": "HSE06", "net_spin_μB": 4, "structure": "One Cr lies 0.07 Å outwards and 0.08 Å sideways from a site of Se, with 3 Pt at 2.53 (×2) and 2.63 Å.", "largest_moments_μB": ["Cr 4.09", "Se 0.23", "Se -0.17", "Se -0.17", "Pt -0.09", "Pt -0.09", "Pt 0.09"], "Bader_charges_e": ["Cr +0.93"], "one_electron_levels_in_the_gap_eV": {"HSE06": ["0.07: up, filled, 73% on Se, 16% on Pt, 12% on Cr", "1.81: up, empty, 42% on Se, 32% on Pt, 26% on Cr", "1.96: up, empty, 47% on Se, 34% on Pt, 19% on Cr", "0.08: down, filled, 77% on Se, 18% on Pt, 5% on Cr", "0.44: down, filled, 68% on Se, 25% on Pt, 7% on Cr", "0.97: down, empty, 61% on Se, 31% on Pt, 9% on Cr"], "r²SCAN+rVV10 with spin–orbit coupling": ["0.24: filled", "0.38: empty", "1.34: empty"]}, "nearest_atoms": ["Cr 0.00 0.00 1.34", "Pt -0.08 -2.11 -0.06", "Pt 1.79 1.13 -0.06", "Pt -1.93 1.12 -0.05", "Se 1.74 -1.00 -1.31", "Se -0.08 2.16 -1.32", "Se -1.91 -1.01 -1.32", "Se 1.75 -3.14 1.27", "Se 3.60 0.05 1.27", "Se -3.72 0.03 1.30", "Se -1.88 3.21 1.30", "Se -1.90 -3.15 1.27", "Se 1.78 3.23 1.27"], "next_states_found": [{"higher_by_eV": {"HSE06": 0.29}, "net_spin_μB": 2, "structure": "One Cr lies 0.07 Å inwards from a site of Se, with 3 Pt at 2.52 Å. Its moments are opposed (a broken-symmetry state), so this isn't a true gap between multiplets."}, {"higher_by_eV": {"HSE06": 0.62}, "net_spin_μB": 6, "structure": "One Cr lies 0.30 Å outwards and 0.13 Å sideways from a site of Se, with 3 Pt at 2.63 (×2) and 2.78 Å."}]}, {"charge": -1, "method": "HSE06", "net_spin_μB": 3, "structure": "One Cr lies 0.07 Å inwards from a site of Se, with 3 Pt at 2.50 Å.", "largest_moments_μB": ["Cr 3.86", "Se -0.16", "Se -0.16", "Se -0.16", "Pt -0.10", "Pt -0.10", "Pt -0.10"], "Bader_charges_e": ["Cr +0.97"], "one_electron_levels_in_the_gap_eV": {"HSE06": ["0.26: up, filled, 72% on Se, 18% on Pt, 11% on Cr", "0.08: down, filled, 78% on Se, 17% on Pt", "0.44 (×2): down, filled, 69% on Se, 24% on Pt, 7% on Cr"], "r²SCAN+rVV10 with spin–orbit coupling": ["0.04: filled", "0.10: filled", "0.27: filled", "0.37: filled"]}, "charge_correction_eV": 0.7, "nearest_atoms": ["Cr 0.00 0.00 1.19", "Pt 0.00 -2.16 -0.08", "Pt -1.87 1.08 -0.08", "Pt 1.87 1.08 -0.08", "Se 1.82 -1.05 -1.32", "Se 0.00 2.11 -1.32", "Se -1.82 -1.05 -1.32", "Se -1.85 3.18 1.25", "Se 1.83 -3.19 1.25", "Se 3.67 0.01 1.25", "Se 1.84 3.18 1.25", "Se -1.83 -3.19 1.25", "Se -3.67 0.01 1.25"]}], "lowest_neutral_shapes_of_the_search": [{"method": "r²SCAN+rVV10, roughly, in the small cell", "above_the_lowest_eV": 0.0, "net_spin_μB": 4, "structure": "One Cr lies on a site of Se, with 3 Pt at 2.50 (×2) and 2.54 Å."}, {"method": "r²SCAN+rVV10, roughly, in the small cell", "above_the_lowest_eV": 1.58, "net_spin_μB": 4, "structure": "One Pt lies 1.38 Å along the normal and 0.73 Å sideways from a site of Pt, with 4 Se at 2.37 (×2), 2.43 and 2.89 Å and 1 Cr at 2.69 Å. From it, that site's other neighbours are 1 Se at 3.85 Å. One Cr lies 0.69 Å along the normal and 1.02 Å sideways from a site of Pt, with 3 Se at 2.46, 2.58 and 2.66 Å and 3 Pt at 2.69, 2.75 and 3.18 Å. A site of Se is empty, and around it Pt–Pt is 3.65 Å, against 3.68 Å in the perfect sheet. Those two sites are 2.50 Å apart. The sheet bends by 0.2 Å across the cell."}, {"method": "r²SCAN+rVV10, roughly, in the small cell", "above_the_lowest_eV": 1.74, "net_spin_μB": 2, "structure": "One Pt lies 0.57 Å along the normal and 1.17 Å sideways from a site of Pt, with 3 Se at 2.32, 2.47 and 2.53 Å, 1 Cr at 2.41 Å and 2 Pt at 2.68 and 3.22 Å. From it, that site's other neighbours are 2 Se at 3.43 and 3.94 Å. One Cr lies 0.66 Å along the normal and 1.10 Å sideways from a site of Pt, with 2 Se at 2.36 and 2.42 Å and 3 Pt at 2.41, 2.70 and 3.14 Å. A site of Se is empty, and around it Pt–Pt is 3.64 Å, against 3.68 Å in the perfect sheet. Those two sites are 2.51 Å apart. Of the host's atoms, these have drawn apart: Pt–Se from 2.51 to 3.44 Å. The sheet bends by 0.2 Å across the cell."}, {"method": "r²SCAN+rVV10, roughly, in the small cell", "above_the_lowest_eV": 1.77, "net_spin_μB": 0, "structure": "One Cr lies 0.42 Å inwards from a site of Se, with 3 Pt at 2.34 Å and 3 Se at 3.06 (×2) and 3.09 Å."}], "run_times": ["r²SCAN+rVV10 single point in our DFT code (36 atoms): 16 s on 4 vCPUs (AMD EPYC).", "r²SCAN+rVV10 rough relaxations of the search, up to eight in turn, in our DFT code, 21 runs (36 atoms): 83 to 1,293 s each on 4 vCPUs (AMD EPYC 9755).", "relaxations with a learned potential, and not DFT (36 atoms): 2 s on one shared H100.", "r²SCAN+rVV10 single point in our DFT code, 6 runs (75 atoms): 33 to 165 s each on 16 vCPUs (AMD EPYC, AMD EPYC 9755).", "r²SCAN+rVV10 relaxation in our DFT code, 13 runs (75 atoms): 148 to 324 s each on 16 vCPUs (AMD EPYC 9755, Intel Xeon 6975P-C).", "HSE06 single point in our DFT code (75 atoms): 15 s on one H200.", "HSE06 relaxation in our DFT code, 12 runs (75 atoms): 14 to 33 s each on one H100.", "HSE06 search for a lower electronic state in our DFT code, 4 runs (75 atoms): 30 to 39 s each on one H100.", "r²SCAN+rVV10 search for a lower electronic state in our DFT code, 4 runs (75 atoms): 349 to 409 s each on 16 vCPUs (AMD EPYC 9755).", "screened hybrid single point in our DFT code (75 atoms): 23 s on one H200.", "screened hybrid single point with a search for a lower electronic state in our DFT code, 4 runs (75 atoms): 83 to 147 s each on one H100.", "rev-vdW-DF2 single point in our DFT code (75 atoms): 21 s on 16 vCPUs (AMD EPYC).", "rev-vdW-DF2 relaxation with a search for a lower electronic state in our DFT code, 4 runs (75 atoms): 194 to 247 s each on 16 vCPUs (AMD EPYC 9755).", "r²SCAN+rVV10 spin–orbit single point in our DFT code (75 atoms): 12 s on one H100.", "r²SCAN+rVV10 spin–orbit single point with a search for a lower electronic state in our DFT code, 4 runs (75 atoms): 32 to 37 s each on one H100."]}